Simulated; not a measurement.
{"formula": "Ag2O(SO4)", "space_group": "C2/m", "property": "spin–orbit splittings at the band edges", "method": {"name": "r²SCAN with spin–orbit coupling", "program": "dft", "known_error": "In our tests on 11 semiconductors with no atom heavier than tellurium, r²SCAN's split-off energies were typically 5% under the measured ones (in Carrier and Wei, arXiv:cond-mat/0403409), while its gaps are usually too narrow, and its spin splittings have had only one test against measurement (Sakano et al., arXiv:1205.3005)."}, "notes": ["The bands, and so the gap, were made self-consistent with spin–orbit coupling, with no atom moved.", "The crystal has an inversion, which with time reversal keeps every level twofold, so no band's spins are split.", "Coordinates of k are in the reciprocal axes of the conventional cell."], "caution": "The crystal's structure or ground state is in some doubt; see the notes after the results.", "structure": {"cell": {"a": 10.129, "b": 6.877, "c": 7.872, "beta": 121.15}, "sites": [["Ag", "4e", 0.25, 0.25, 0], ["Ag", "4i", 0.0937, 0, 0.2502], ["S", "4i", 0.4276, 0, 0.702], ["O", "4i", 0.1428, 0, 0.9879], ["O", "4i", 0.3382, 0, 0.7987], ["O", "4i", 0.3315, 0, 0.4847], ["O", "8j", 0.0285, 0.3211, 0.7579]], "relaxed_in": "r²SCAN", "starting_structure": "a calculated one from the Open Quantum Materials Database"}, "values": {"r²SCAN_gap_without_the_coupling_eV": 0.06, "r²SCAN_gap_with_the_coupling_eV": 0.09, "valence_top_at": "near k = (0.25, 0, −0.17)", "conduction_bottom_at": "near k = (0.17, 0, −0.17)", "valence_spin_splitting_meV": 0, "valence_spin_splitting_coefficient_α_eV_Å": 0, "conduction_spin_splitting_meV": 0, "conduction_spin_splitting_coefficient_α_eV_Å": 0}, "ground_state": {"method": "r²SCAN", "program": "dft", "energy_above_hull_meV_per_atom": 89, "magnetic_order": "none"}, "notes_on_the_results": {"notes": ["Without the coupling, neither edge is a threefold level that lies clear of the other bands, so no split-off energy is given.", "The remaining notes are on the crystal's structure and ground state.", "In r²SCAN, a gap as narrow as this crystal's is often half the real one, or less."]}, "run_times": {"this_property": ["r²SCAN+SOC single point with band energies (16 atoms, 120 k-points, with a search for the band edges over many further k-points): 29 s on 16 vCPUs (AMD EPYC)."]}}